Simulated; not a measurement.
{"formula": "NaCa2Cl5", "space_group": "Cmcm", "property": "Bader charges", "method": {"name": "r²SCAN+rVV10, with Bader's analysis of the density", "program": "our DFT code", "known_error": "In our tests on over 100 crystals, our DFT code's and VASP's mean charges of an element differed by 0.01 e in the median, and by about 0.3 e at most, in perchlorates, where our DFT code's match a calculation with all the electrons."}, "notes": ["A Bader charge is not an oxidation state: in a salt it's usually smaller, and in an alloy it also counts how the atoms share the space.", "Our own script averages the atoms' charges, and gives any maximum of the density on a bond between two like atoms of a non-metal or metalloid to those atoms.", "The remaining notes are on the crystal's structure and ground state.", "The gap of a halide in r²SCAN+rVV10 is typically 25 to 35% too narrow, by our tests."], "values": {"mean_charges_e": {"Na": 0.89, "Ca": 1.6, "Cl": -0.82}, "mean_basin_volumes_Å3": {"Na": 9.6, "Ca": 13.3, "Cl": 35.6}}, "structure": {"cell": {"a": 5.367, "b": 13.18, "c": 13.382}, "sites": [["Na", "4c", 0, 0.2076, 0.25], ["Ca", "8f", 0, 0.1403, 0.5612], ["Cl", "4c", 0, 0.7739, 0.25], ["Cl", "8f", 0, 0.052, 0.1192], ["Cl", "8f", 0, 0.318, 0.0589]], "relaxed_in": "r²SCAN+rVV10", "starting_structure": "a calculated one from the Alexandria database"}, "ground_state": {"method": "r²SCAN+rVV10", "program": "our DFT code", "energy_above_hull_meV_per_atom": 51, "magnetic_order": "none"}, "notes_on_the_results": {"notes": ["The basins leave out 9% of the cell, where the density is under 0.001 electrons per bohr³."]}, "run_times": {"this_property": ["Our DFT code, r²SCAN+rVV10 single point with Bader charges (16 atoms, 80 k-points): 10 s on 16 vCPUs (Intel Xeon)."]}}